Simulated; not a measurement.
{"film": "amorphous In₂O₃", "defect": "one added H", "series": "Added H atoms in amorphous In₂O₃, from site to site", "method": "Plane-wave PAW DFT in our DFT code, at the one k-point (¼, ¼, ¼) and at the film's own fixed lattice. r²SCAN found the structures, with the middle of a smooth cutoff at 330 eV in the searches and then at 540 eV. HSE06, DD-PBE0 and HISS are single points at those structures, at 510 eV. DD-PBE0 has 1/ε∞ = 0.243 of exact exchange, by the film's calculated ε∞, and HISS is a double range-separated hybrid. An even number of electrons was relaxed without spin, and then tested for a lower magnetic state in r²SCAN, but in the hybrids only at saddles with a narrow gap. \"HSE06, relaxed\" is no single point, but has each structure converged again in HSE06. At each charge DFT relaxed starting structures about the site, and for a full shell that stayed there a learned potential proposed more. The lowest form at the site was taken, which needn't be the lowest in the cell. Where hops were searched, it then settled, step by step, into any lower minimum that it reaches with its electrons kept, either over less than 0.2 eV or, if that minimum is no hop away, by a way no higher than its lowest hop. Values are for the settled form unless they say otherwise. H was searched throughout one sphere, of radius 3.5 Å about an O, so its forms lie at different places. At +1 it's a hydroxyl. At −1 it was searched as H⁻ on metal, and separately as a hydroxyl beside two electrons that metals trap within 4.2 Å of the H, and a level takes the lower of those in each method unless it says otherwise. That second search mostly began by drawing two metals together as the O between them made way. It had no learned potential, hops or settling, so how fast its form arises is unknown, and charge 0 wasn't started from it. A formation energy has the Fermi level at the conduction edge, counts O from ½O₂ and H from ½H₂ at rest, and has Kumagai and Oba's correction for a charge's images. A level (q/q′) is the Fermi level at which those charges tie. Levels are counted from the same method's conduction edge in the perfect cell, with its atoms at rest, so a negative one is in the gap and a positive one in the band. That edge is at Γ, from a 2×2×2 mesh. Electrons that spread over more than a quarter of the atoms are the band's, and give no value. Atoms' shares and charges, lengths and harmonic wavenumbers are r²SCAN's. A free energy adds the ideal gas and three modes for each atom that comes or goes, and no other change in the film's vibrations or edges. To see whether the glass itself had relaxed, each full shell's form was undone, with any missing O put back in the best of up to 25 holes. A form one hop away wasn't, and may include such a gain. It's the end of one of the lowest few hops, and others may end lower. In, Ga and Zn count as bonded to O within 2.65, 2.35 and 2.5 Å, and to H within 2.45, 2.2 and 2.25. A bond to O is broken or made if it passes that by 0.15 Å on both sides. Coordinates are in Å from the O, the vacant site, the H or the middle of two H.", "film's_making": "The film is modelled by 7 cubic, periodic and stoichiometric cells of 180 atoms, with no surface and no hydrogen of their own. A learned potential cooled each from a melt, at 30 K/ps from 1,900 to 700 K, at no pressure. Most compositions were cooled more slowly, but those like this one then tend to crystallise. 5 more of this film's cells were dropped for beginning to crystallise. r²SCAN relaxed the cells to zero pressure, though a cube keeps a shear stress of about 1 GPa, and aged them: it put a vacancy (neutral, and +2) or a proton at each O, or a hydride beside each metal atom, relaxed, undid that and relaxed again, and kept any form that was over 0.04 eV lower with no O–O or metal–metal bond. A wider search can still find lower ones. A sputtered or ALD film isn't made so, and its structure may differ.", "known_errors": "At 34 sites r²SCAN's search was repeated with twice the effort and another seed. Of their 60 forms, 49 kept their energy within 0.05 eV. Seven came out lower, by up to 0.4 eV (about 30% of r²SCAN's gap), and four higher, by up to 0.75. Forms in five compositions were relaxed again in cells eight times as large, in r²SCAN at the lower cutoff and with no new search. Some bare vacancies then gave their electrons to the band, and fell by 0.4 to 1.5 eV (30% of r²SCAN's gap or more), so the small cell can hold forms that a film wouldn't. They were all three neutral ones whose filled level lay within 0.3 eV of the conduction edge, three of 13 from there to 0.7, and seven of nine at +1 within 0.6, but none of 13 deeper forms. With electrons kept at the defect, 39 levels moved by 0.05 eV (root mean square; 4% of that gap), and 81 formation energies by 0.06, but 20 others, in which more than five atoms move over 0.5 Å, by 0.18 (15%). At the same structures, 16 r²SCAN levels differed in VASP by 0.04 eV, and 40 formation energies by 0.07 (root mean squares; 3 and 5% of the gap). From each method's conduction edge, 29 levels lay on average 0.57 eV higher in r²SCAN than in the RPA with G₀W₀'s edge, and 0.40 higher in HSE06 (19 and 14% of G₀W₀'s gap). DD-PBE0's and HISS's differed from the RPA's by 2 and 5% of it (root mean squares), though their gaps are 17% wider. Those tests were made before the hydroxyl was searched at −1. With about twice the starts its energy stayed within 0.05 eV at 17 of 24 sites, fell at six, by up to 0.3 eV (about 25% of r²SCAN's gap), and rose at one, by 0.4. A site then also starts from the whole cell's other minima, which lowered about one in eight, by a median of 0.3 eV and up to 1.2. Others may be missed by as much. In cells eight times as large, 20 forms with two electrons trapped beside one H were relaxed again too. Five of the nine whose filled level lay over r²SCAN's conduction edge or within 0.3 eV of it gave them to the band, but none of 11 deeper ones. With their electrons kept, their levels moved by 0.05 eV (root mean square; 3% of r²SCAN's gap). With the hydroxyl, 13 r²SCAN levels differed in VASP by 0.02 eV (2% of the gap), and 11 lay on average 0.57 eV over the RPA's, HSE06's 0.36 over, DD-PBE0's 0.04 under and HISS's 0.06 over (19, 12, 1 and 2% of G₀W₀'s gap). The correction for images puts its whole charge at the H, which by a model of two point charges lowers its level by about 0.02 eV.", "lab_check": "We found no measured thermodynamic level or formation energy of this defect in an amorphous film, so those and their trends with composition are unchecked. r²SCAN and HSE06 make H a shallow donor in crystalline ZnO, In₂O₃ and β-Ga₂O₃, as H or muonium is observed to be, while DD-PBE0 and HISS put its (+1/−1) level 0.3 eV under β-Ga₂O₃'s conduction edge. In dense amorphous InGaZnO₄ each method makes the lowest H⁺ stabler than the lowest H⁻ up to the conduction edge, in all eight cells, and in HSE06 no neutral atom was stable at any of 58 sites, as measured carriers and muons imply. A hydroxyl beside two trapped electrons, which was searched after that check, is stabler than the cell's lowest H⁺ at the edge in one of them in DD-PBE0 and HISS, and in none in r²SCAN or HSE06. With no bar set, H⁻'s filled level there (at the 50 or so sites where it stood out from the valence band) was on average 27% shallower in HSE06 than a measured state that grows with H but may be OH's, and 3 to 6% deeper in HISS and DD-PBE0. Five of hydrogen's harmonic wavenumbers in crystalline ZnO and In₂O₃ were 5.3% from measured ones in r²SCAN (root mean square, with the stretches' anharmonicity taken out), which just misses our bar of 5%. HSE06's gap of amorphous InGaZnO₄ is 21% under measured ones, and DD-PBE0's and HISS's are 8 to 9% over.", "cell": {"atoms": "In72 O108", "side_Å": 13.43, "film's_density_g/cm³": 6.77}, "site": "cell 5, site 153, an O that was chosen at random, apart from its cell's others", "cell's_gap_eV": {"r²SCAN": 1.09, "HSE06": 1.99, "DD-PBE0": 2.61, "HISS": 2.88, "HSE06, relaxed": 2.06}, "calculated_static_permittivity_in_the_correction": 15.9, "charges": [{"charge": "+1", "starting_structures": "54, of which 11 went to another place or bonding", "hydrogen_is": "a hydroxyl", "hydrogen": [{"nearest_O_Å": 0.976, "next_O_Å": 1.9, "between_those_O_Å": 2.66, "nearest_O's_metals": "In at 2.19 Å (6 O), In at 2.32 Å (6 O), In at 2.43 Å (7 O)", "Bader_charge_e": 0.58}], "from_the_chosen_site_Å": 1.49, "film's_change": {"furthest_move": "O by 0.56 Å", "move_over_0.5_Å": "1 O", "bonds_broken": "1 In–O"}, "atoms_within_3.5_Å_xyz": "H 0.00 0.00 0.00; O -0.13 -0.71 0.66; O 1.01 1.61 0.04; In 1.39 0.57 1.84; O 1.98 -1.15 -0.99; In 0.11 -2.45 -1.03; In -2.22 -1.36 0.70; O -1.69 -1.41 -1.70; In -0.68 2.70 0.53; In 2.23 0.96 -1.48; O -0.18 1.92 2.43; O 0.71 0.84 -2.92; O -3.32 0.31 -0.06; O -1.17 -3.24 0.55; O -1.62 2.81 -1.32", "H's_wavenumbers_cm⁻¹": [3513, 952, 828], "formation_energy_eV": {"r²SCAN": -1.37, "HSE06": -1.36, "DD-PBE0": -1.08, "HISS": -1.1, "HSE06, relaxed": -1.29}, "of_which_the_images'_correction_in_r²SCAN_eV": 0.09, "to_add_for_a_free_energy_eV": {"for its H, against 0.05 bar of H₂": {"100 °C": 0.45, "250 °C": 0.57}}}, {"charge": "0", "searched_without": "any start from the hydroxyl beside trapped electrons, which with one electron may be a form too, and the lowest", "starting_structures": "2, of which 2 gave electrons to the conduction band", "no_form": "r²SCAN found none here, and the hybrids weren't tried."}, {"charge": "−1", "searched_as": "H⁻ on metal", "starting_structures": "45, of which 4 went to another place or bonding and 19 gave electrons to the conduction band", "hydrogen_is": "H on metal", "hydrogen": [{"nearest_O_Å": 2.658, "its_metals": "In at 1.94 Å (5 O), In at 2.08 Å (5 O)", "Bader_charge_e": -0.47}], "from_the_chosen_site_Å": 2.68, "film's_change": {"furthest_move": "O by 1.68 Å", "move_over_0.5_Å": "2 O and 1 In", "bonds_broken": "4 In–O", "bonds_made": "4 In–O"}, "atoms_within_3.5_Å_xyz": "H 0.00 0.00 0.00; In 0.00 -1.25 -1.48; In 0.12 1.64 1.28; O 2.14 -1.34 -0.83; O -1.56 0.70 2.05; O 1.95 1.85 0.30; O -2.03 -1.81 -0.40; O -1.38 0.13 -2.39; In -1.86 -1.35 1.74; O -0.09 -2.43 1.83; O -0.27 3.05 -0.37; In 1.94 -2.39 1.15; In 1.44 2.55 -1.63; In 3.38 0.33 -0.28", "H's_wavenumbers_cm⁻¹": [1238, 771, 598], "highest_filled_Kohn–Sham_level_with_over_8%_on_H,_where_near_or_over_the_valence_edge_eV": {"r²SCAN": -0.78, "HSE06": -1.56, "DD-PBE0": -2.17, "HISS": -2.34, "HSE06, relaxed": -1.63}, "formation_energy_eV": {"r²SCAN": 1.71, "HSE06": 1.54, "DD-PBE0": 1.27, "HISS": 1.01, "HSE06, relaxed": 1.53}, "of_which_the_images'_correction_in_r²SCAN_eV": 0.08, "to_add_for_a_free_energy_eV": {"for its H, against 0.05 bar of H₂": {"100 °C": 0.28}}}, {"charge": "−1", "searched_as": "a hydroxyl beside two trapped electrons", "starting_structures": "88, of which 75 gave electrons to the conduction band, 2 went to another place or bonding and 1 trapped their charge elsewhere in the film. The structure given was relaxed from a minimum of another search in this cell", "hydrogen_is": "a hydroxyl", "hydrogen": [{"nearest_O_Å": 0.971, "next_O_Å": 2.23, "between_those_O_Å": 3.14, "nearest_O's_metals": "In at 2.26 Å (6 O), In at 2.28 Å (5 O)", "Bader_charge_e": 0.54}], "trapped_electrons": {"of_the_highest_filled_level": "In with 4 O has 17% (and gains 0.58 e), In with 4 O has 13% (and gains 0.42 e)", "closest_of_those_metals": "In–In at 3.12 Å, against 3.86 in the perfect film"}, "from_the_chosen_site_Å": 3.13, "film's_change": {"furthest_move": "O by 1.60 Å", "move_over_0.5_Å": "3 O and 2 In", "bonds_broken": "4 In–O", "bonds_made": "3 In–O"}, "atoms_within_3.5_Å_xyz": "H 0.00 0.00 0.00; O 0.00 0.35 -0.91; O 0.93 -0.58 1.94; O 0.76 -2.42 -0.48; In -0.31 -1.59 -2.06; In 1.46 1.59 1.59; In 2.37 -1.38 0.17; In -0.45 2.57 -0.92; In -1.10 -1.17 2.37; In -2.97 -0.22 0.06; O 1.76 2.40 -0.51; O -2.28 -1.29 -1.65; O -2.47 1.92 -0.02; O -0.21 3.01 1.22; In 1.92 1.36 -2.49; O 3.26 0.39 1.00", "H's_wavenumbers_cm⁻¹": [3618, 894, 613], "trapped_electrons'_Kohn–Sham_level_eV": {"r²SCAN": -0.02, "HSE06": -0.44, "DD-PBE0": -1.03, "HISS": -0.87, "HSE06, relaxed": -0.66}, "formation_energy_eV": {"r²SCAN": 1.38, "HSE06": 1.15, "DD-PBE0": 0.88, "HISS": 0.87, "HSE06, relaxed": 1.12}, "of_which_the_images'_correction_in_r²SCAN_eV": 0.05, "to_add_for_a_free_energy_eV": {"for its H, against 0.05 bar of H₂": {"100 °C": 0.43}}, "relaxed_at_+1,_in_r²SCAN_at_the_lower_cutoff": {"over_the_form_given_at_+1_eV": 0.03, "film's_furthest_atom_from_its_first_place_Å": 0.5}}], "level_(+1/−1)_from_the_conduction_edge_eV": {"r²SCAN": 1.38, "HSE06": 1.26, "DD-PBE0": 0.98, "HISS": 0.99, "HSE06, relaxed": 1.2}, "that_level_with_each_form_at_−1_eV": {"searched as H⁻ on metal": {"r²SCAN": 1.54, "HSE06": 1.45, "DD-PBE0": 1.18, "HISS": 1.06, "HSE06, relaxed": 1.41}, "searched as a hydroxyl beside two trapped electrons": {"r²SCAN": 1.38, "HSE06": 1.26, "DD-PBE0": 0.98, "HISS": 0.99, "HSE06, relaxed": 1.2}}, "stable_charge_at_the_conduction_edge,_before_any_hop": {"r²SCAN": "+1", "HSE06": "+1", "DD-PBE0": "+1", "HISS": "+1", "HSE06, relaxed": "+1"}, "those_methods_agree_on_it": true, "notes": ["In the second form at −1, in r²SCAN, the highest filled level lies over the conduction edge or within 0.3 eV of it, so in a larger cell the band may take its electrons."], "note_on_the_runs": "A run of rough relaxations has up to four, with the time of all and the steps of the longest.", "run_times": ["rough r²SCAN relaxations of a search, in our DFT code, 31 runs (180 to 181 atoms): 38 to 586 s each on 8 vCPUs (AMD EPYC).", "relaxations with a learned potential, and not DFT, 2 runs (181 atoms): 7 s each on one shared H100.", "r²SCAN relaxation and single point, in our DFT code, 4 runs (180 to 181 atoms): 241 to 513 s each on 8 vCPUs (AMD EPYC, Intel Xeon).", "single points in HSE06, DD-PBE0, HISS, with the search for lower states, in our DFT code, 3 runs (180 to 181 atoms): 36 to 47 s each on one H200.", "HSE06 relaxation and single point, in our DFT code, 3 runs (180 to 181 atoms): 24 to 39 s each on one H200.", "r²SCAN force constants by finite differences, in our DFT code, 3 runs (181 atoms): 331 to 725 s each on 8 vCPUs (AMD EPYC, Intel Xeon).", "the molecule H₂ in each method, in our DFT code (2 atoms): 69 s on one H200.", "rough r²SCAN relaxations of a search, in our DFT code, 26 runs (180 to 181 atoms): 113 to 5,157 s each on 4 vCPUs (AMD EPYC, Intel Xeon).", "single points in HSE06, DD-PBE0, HISS, with the search for lower states, in our DFT code (181 atoms): 49 s on one H100.", "HSE06 relaxation and single point, in our DFT code (181 atoms): 25 s on one H100.", "r²SCAN relaxation and single point, in our DFT code (180 atoms): 15 s on one H200.", "single points in r²SCAN, HSE06, DD-PBE0, HISS, with the search for lower states, in our DFT code (180 atoms): 147 s on one H200.", "single points in HSE06, with the search for lower states, in our DFT code (180 atoms): 46 s on one H200."]}